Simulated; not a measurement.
{"formula": "LiSrGaN2", "space_group": "C2/m", "property": "spin–orbit splittings at the band edges", "method": {"name": "r²SCAN with spin–orbit coupling", "program": "dft", "known_error": "In our tests on 11 semiconductors with no atom heavier than tellurium, r²SCAN's split-off energies were typically 5% under the measured ones (in Carrier and Wei, arXiv:cond-mat/0403409), while its gaps are usually too narrow, and its spin splittings have had only one test against measurement (Sakano et al., arXiv:1205.3005)."}, "notes": ["The bands, and so the gap, were made self-consistent with spin–orbit coupling, with no atom moved.", "The crystal has an inversion, which with time reversal keeps every level twofold, so no band's spins are split.", "The remaining notes are on the crystal's structure and ground state.", "The gap in r²SCAN is typically 20 to 30% too narrow, by our tests."], "values": {"r²SCAN_gap_without_the_coupling_eV": 2.52, "r²SCAN_gap_with_the_coupling_eV": 2.52, "valence_top_at": "Γ", "conduction_bottom_at": "Γ", "valence_spin_splitting_meV": 0, "valence_spin_splitting_coefficient_α_eV_Å": 0, "conduction_spin_splitting_meV": 0, "conduction_spin_splitting_coefficient_α_eV_Å": 0}, "structure": {"cell": {"a": 6.071, "b": 10.126, "c": 12.654, "beta": 91.32}, "sites": [["Li", "4i", 0.0936, 0, 0.4177], ["Li", "8j", 0.1299, 0.1829, 0.1818], ["Sr", "4g", 0, 0.3193, 0], ["Sr", "4h", 0, 0.3338, 0.5], ["Sr", "4i", 0.4469, 0, 0.243], ["Ga", "4i", 0.1081, 0, 0.9115], ["Ga", "8j", 0.1515, 0.1626, 0.6879], ["N", "4i", 0.2181, 0, 0.066], ["N", "4i", 0.2486, 0, 0.6096], ["N", "8j", 0.1733, 0.178, 0.3502], ["N", "8j", 0.2027, 0.1593, 0.8429]], "relaxed_in": "r²SCAN", "starting_structure": "a measured one from the Crystallography Open Database"}, "ground_state": {"method": "r²SCAN", "program": "dft", "energy_above_hull_meV_per_atom": 0, "magnetic_order": "none"}, "notes_on_the_results": {"notes": ["Without the coupling, neither edge is a threefold level that lies clear of the other bands, so no split-off energy is given."]}, "run_times": {"this_property": ["r²SCAN+SOC single point with band energies (30 atoms, 32 k-points, with a search for the band edges over many further k-points): 32 s on 16 vCPUs (AMD EPYC)."]}}